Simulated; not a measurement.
{"formula": "SrSnGeO5", "space_group": "C2/c", "property": "lattice thermal conductivity", "of": {"temperature_K": 300}, "method": {"name": "the phonons' Boltzmann equation with three-phonon, four-phonon and isotope scattering, and wave-like tunnelling between branches, on forces from r²SCAN", "program": "The DFT code, phono3py 4.13 and FourPhonon 1.3, with our own scripts for the force constants", "known_error": "In our test of r²SCAN near 300 K on 44 crystals that are bonded in three dimensions, it lay typically 13% above single crystals' measured values and 50% above polycrystals', and one in ten was off by a factor of 2."}, "notes": ["The crystal is taken as perfectly ordered, and any mixing of its elements on one kind of site, as in a solid solution, would usually lower the conductivity, and greatly if their masses differ widely.", "The conductivity is a mean over directions, for the perfect lattice as it is at 0 K, whether or not that survives to this temperature.", "The force constants were fitted to the forces in 86 randomly displaced supercells, with Born charges found by perturbation theory with r²SCAN.", "The strongest bonds set the cubic forces' share, which says little of a loosely held atom.", "The carriers' medians are weighted by the heat that each mode carries, and that of the free path needn't be the product of the other two. These medians follow whichever modes still carry the heat, so more scattering can raise them.", "Branches are counted from the lowest at each wavevector.", "The phonons' mesh has 490 wavevectors, and a listed mode's share of the heat is that of all its equivalent wavevectors together. The modes nearest Γ also stand for the longer waves that the mesh misses, so their shares, and those of the lowest frequencies, depend on the mesh.", "Tunnelling between branches is in the conductivity, and is left out of the shares of the heat and of the medians.", "Wavevectors q are in the reciprocal axes of the conventional cell.", "The values leave out spin–orbit coupling.", "The remaining notes are on the crystal's structure and ground state.", "The gap in r²SCAN is typically 20 to 30% too narrow, by our tests."], "structure": {"cell": {"a": 6.917, "b": 9.322, "c": 7.32, "beta": 113.36}, "sites": [["Sr", "4e", 0, 0.3351, 0.25], ["Sn", "4a", 0, 0, 0], ["Ge", "4e", 0, 0.6856, 0.25], ["O", "4e", 0, 0.0766, 0.25], ["O", "8f", 0.1045, 0.2074, 0.6125], ["O", "8f", 0.1844, 0.4318, 0.9203]], "relaxed_in": "r²SCAN", "starting_structure": "a calculated one from the Alexandria database"}, "values": {"conductivity_W_per_m_K": 4.2, "conductivity_by_axis_W_per_m_K": {"a": 4.3, "b": 4.0, "c": 3.5}, "principal_conductivities_W_per_m_K": [3.1, 4.0, 5.6], "isotopically_pure_conductivity_W_per_m_K": 4.3, "conductivity_in_100_nm_grains_W_per_m_K": 3.1, "conductivity_by_axis_within_one_100_nm_grain_W_per_m_K": {"a": 3.1, "b": 3.0, "c": 2.7}, "frequency_below_which_heat_is_carried_in_100_nm_grains_cm-1": {"50%": 89, "90%": 266}, "percent_of_heat_by_the_lowest_three_branches_in_100_nm_grains": 45, "lattice_thermal_diffusivity_mm2_per_s": 1.8, "isochoric_heat_capacity_MJ_per_m3_K": 2.32, "heat_carriers": {"median_free_path_nm": 18, "median_speed_km_per_s": 3.0, "median_lifetime_ps": 5.3, "percent_of_heat_capacity_that_carries_half_the_heat": 0.88}, "frequency_below_which_heat_is_carried_cm-1": {"50%": 59, "90%": 215}, "percent_of_heat_by_frequency_cm-1": {"0 to 50": 45, "50 to 100": 23, "100 to 150": 13, "150 to 200": 7, "200 to 250": 3, "250 to 300": 2, "300 to 350": 1, "over 350": 4}, "percent_of_heat_by_branch": {"1": 14, "2": 27, "3": 17, "4": 7, "5": 6, "6": 3, "7 to 48": 25}, "modes_that_carry_the_most_heat": [{"branch": 2, "at": "q = (0, 0, 1/7)", "equivalent_wavevectors": 2, "frequency_cm-1": 25, "speed_km_per_s": 4.5, "lifetime_ps": 87, "percent_of_heat": 6.3}, {"branch": 3, "at": "q = (0, 1/5, 0)", "equivalent_wavevectors": 2, "frequency_cm-1": 50, "speed_km_per_s": 6.9, "lifetime_ps": 20, "percent_of_heat": 3.7}, {"branch": 2, "at": "q = (1/7, 0, 0)", "equivalent_wavevectors": 2, "frequency_cm-1": 25, "speed_km_per_s": 3.3, "lifetime_ps": 78, "percent_of_heat": 3.2}, {"branch": 2, "at": "q = (0, 1/5, 0)", "equivalent_wavevectors": 2, "frequency_cm-1": 24, "speed_km_per_s": 3.2, "lifetime_ps": 76, "percent_of_heat": 3.1}, {"branch": 2, "at": "q = (1/7, 1/5, 0)", "equivalent_wavevectors": 4, "frequency_cm-1": 41, "speed_km_per_s": 3.9, "lifetime_ps": 24, "percent_of_heat": 2.3}, {"branch": 2, "at": "q = (1/7, 0, −1/7)", "equivalent_wavevectors": 2, "frequency_cm-1": 31, "speed_km_per_s": 4.8, "lifetime_ps": 24, "percent_of_heat": 2.0}, {"branch": 2, "at": "q = (0, 1/5, 1/7)", "equivalent_wavevectors": 4, "frequency_cm-1": 36, "speed_km_per_s": 3.6, "lifetime_ps": 23, "percent_of_heat": 1.9}, {"branch": 3, "at": "q = (0, 0, 1/7)", "equivalent_wavevectors": 2, "frequency_cm-1": 42, "speed_km_per_s": 5.4, "lifetime_ps": 18, "percent_of_heat": 1.9}], "heat_capacity_weighted_anharmonic_linewidth_percent_of_frequency": 2.3, "cubic_forces_at_classical_thermal_displacements_percent_of_harmonic": 15, "four_phonon_percent_of_heat_carrying_phonons_scattering": 12, "tunnelling_percent_of_conductivity": 10}, "ground_state": {"method": "r²SCAN", "program": "dft", "energy_above_hull_meV_per_atom": 0, "magnetic_order": "none"}, "notes_on_the_results": {"notes": ["The direction of the lowest principal value lies 22° from c.", "The conductivity would be 15% higher without four-phonon scattering, and 1% lower in the relaxation-time approximation.", "Our own correction for the longest sound waves, which phono3py's mesh samples poorly, gives 14% of the conductivity.", "The grains' walls are taken to scatter every phonon. The conductivity in grains includes 0.43 W/(m K) of tunnelling, which was calculated again with the walls' scattering added to the modes' widths. The values by axis within one grain include tunnelling.", "Tunnelling isn't calculated again for the mean values without four-phonon scattering and with one isotope of each element, but is held at 0.43 W/(m K).", "By the fitted force constants, the lowest optical mode at Γ is 55 cm⁻¹, moving the atoms mostly along c, with 88% of its kinetic energy on Sr; and the lowest mode of the waves that double the cell, at q = (1/2, 1/2, 0), is 46 cm⁻¹, moving the atoms mostly along c, with 67% of its kinetic energy on Sr, 15% on Sn and 10% on O. A mode can be low because its atoms are heavy, so these shares needn't show which atom is held most loosely.", "A separate calculation of its harmonic spectrum, by frozen waves, found no imaginary mode at its own wavevectors."]}, "run_times": {"this_property": ["Drawing of randomly displaced supercells: 2 s on 4 vCPUs (AMD EPYC).", "r²SCAN single point, 72 runs: from 7 s (48 atoms, 12 k-points) to 19 s (80 atoms, 9 k-points) on 16 vCPUs, summing to 15 min.", "r²SCAN single point, 18 runs: from 16 s (48 atoms, 4 k-points) to 27 s (48 atoms, 2×2×2 k-mesh) on 4 vCPUs (AMD EPYC), summing to 6.7 min.", "r²SCAN DFPT permittivity and Born charges with their ground state (16 atoms, 45 k-points, further k-points of its own for the field's response): 25 s on 16 vCPUs (AMD EPYC).", "phono3py and FourPhonon, phonon Boltzmann transport with three-phonon scattering and randomly sampled four-phonon processes, after a fit of force constants to given forces (16 atoms, 490 three-phonon q-points): 8.4 min on 16 vCPUs (AMD EPYC).", "Together these used 6.7 vCPU-hours."]}}